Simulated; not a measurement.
{"formula": "Ca4Cu5Sn3", "space_group": "Cm", "property": "electric field gradients and quadrupole couplings", "method": {"name": "r²SCAN", "program": "dft", "known_error": "In our tests on 74 crystals, 83 quadrupole couplings of various elements lay typically 10% from the measured ones, and within 25% four times in five, though small ones can be far off."}, "notes": ["The gradients are for atoms at rest. Vzz is the tensor's principal value of largest size. A coupling is the size of eQVzz/h, for the isotope's tabulated quadrupole moment Q (Stone, IAEA, INDC(NDS)-0833, 2021). A site's number counts its element's sites in the structure's order.", "Spin–orbit coupling is left out, which can move the gradients at and beside Sn. In our tests it moved some heavy elements' by next to nothing, and Bi's in Bi₂Se₃ by over half."], "caution": "Some of these results are doubtful; see the notes after them.", "structure": {"cell": {"a": 10.803, "b": 4.522, "c": 10.505, "beta": 93.45}, "sites": [["Ca", "2a", 0, 0, 0], ["Ca", "2a", 0.1944, 0, 0.2791], ["Ca", "2a", 0.4955, 0, 0.4718], ["Ca", "2a", 0.7034, 0, 0.7852], ["Cu", "2a", 0.203, 0, 0.5738], ["Cu", "2a", 0.4103, 0, 0.7874], ["Cu", "2a", 0.4897, 0, 0.1849], ["Cu", "2a", 0.7041, 0, 0.0883], ["Cu", "2a", 0.9038, 0, 0.2599], ["Sn", "2a", 0.295, 0, 1.0032], ["Sn", "2a", 0.7912, 0, 0.487], ["Sn", "2a", 0.9929, 0, 0.6932]], "relaxed_in": "r²SCAN", "starting_structure": "a guess, made by putting other elements into a known structure and scaling its cell"}, "values": {"sites": {"Ca1": {"Vzz_1e21_V_per_m2": 0.25, "asymmetry": 0.42, "isotope": "43Ca", "quadrupole_coupling_size_MHz": 0.245, "highest_NQR_line_MHz": 0.052}, "Ca2": {"Vzz_1e21_V_per_m2": 0.97, "asymmetry": 0.28, "isotope": "43Ca", "quadrupole_coupling_size_MHz": 0.956, "highest_NQR_line_MHz": 0.203}, "Ca3": {"Vzz_1e21_V_per_m2": -0.58, "asymmetry": 0.09, "isotope": "43Ca", "quadrupole_coupling_size_MHz": 0.572, "highest_NQR_line_MHz": 0.123}, "Ca4": {"Vzz_1e21_V_per_m2": 0.64, "asymmetry": 0.29, "isotope": "43Ca", "quadrupole_coupling_size_MHz": 0.635, "highest_NQR_line_MHz": 0.135}, "Cu1": {"Vzz_1e21_V_per_m2": 6.79, "asymmetry": 0.12, "Vzz_axis": "at 85° to its shortest bond (to Sn)", "isotope": "63Cu", "quadrupole_coupling_size_MHz": 36.1, "highest_NQR_line_MHz": 18.1}, "Cu2": {"Vzz_1e21_V_per_m2": 5.95, "asymmetry": 0.17, "Vzz_axis": "at 86° to its shortest bond (to Sn)", "isotope": "63Cu", "quadrupole_coupling_size_MHz": 31.7, "highest_NQR_line_MHz": 15.9}, "Cu3": {"Vzz_1e21_V_per_m2": 3.25, "asymmetry": 0.02, "Vzz_axis": "at 50° to its shortest bond (to Cu)", "isotope": "63Cu", "quadrupole_coupling_size_MHz": 17.3, "highest_NQR_line_MHz": 8.65}, "Cu4": {"Vzz_1e21_V_per_m2": 4.78, "asymmetry": 0.49, "Vzz_axis": "at 86° to its shortest bond (to Cu)", "isotope": "63Cu", "quadrupole_coupling_size_MHz": 25.4, "highest_NQR_line_MHz": 13.2}, "Cu5": {"Vzz_1e21_V_per_m2": -2.27, "asymmetry": 0.99, "isotope": "63Cu", "quadrupole_coupling_size_MHz": 12.1, "highest_NQR_line_MHz": 6.94}, "Sn1": {"Vzz_1e21_V_per_m2": 7.14, "asymmetry": 0.71}, "Sn2": {"Vzz_1e21_V_per_m2": 16.3, "asymmetry": 0.35}, "Sn3": {"Vzz_1e21_V_per_m2": 17.0, "asymmetry": 0.07}}}, "ground_state": {"method": "r²SCAN", "program": "dft", "energy_above_hull_meV_per_atom": 80, "magnetic_order": "none"}, "notes_on_the_results": {"notes": ["By Löwdin's projections, Cu1's d orbitals hold 9.77 electrons, and dxy + dx²−y² − (dxz + dyz)/2 − dz² is −0.03, with z along the axis of Vzz; Cu2's d orbitals hold 9.77 electrons, and dxy + dx²−y² − (dxz + dyz)/2 − dz² is −0.03, with z along the axis of Vzz; Cu4's d orbitals hold 9.78 electrons, and dxy + dx²−y² − (dxz + dyz)/2 − dz² is −0.02, with z along the axis of Vzz. These counts move charge from anions to cations, so they compare only between sites with like neighbours, and to about 0.03 electron. A positive imbalance makes Vzz more positive, but uneven p orbitals, which aren't counted, often outweigh it.", "At Ca1, Ca2, Ca3, Ca4, Sn1, Sn2 and Sn3, a coarser mesh of k-points may change the gradient by up to a quarter, or by 0.04 × 10²¹ V/m² where it is small.", "Where the asymmetry is near 1, Vzz's sign and axis say little.", "The remaining notes are on the crystal's structure and ground state.", "The crystal's relaxation moved far from the starting structure."]}, "run_times": {"this_property": ["r²SCAN single point with electric field gradients, 2 runs (12 atoms): 31 s (384 k-points) and 52 s (800 k-points) on 16 vCPUs (AMD EPYC).", "r²SCAN single point (12 atoms, 384 k-points): 77 s on 16 vCPUs (Intel Xeon).", "Together these used 43 vCPU-minutes."]}}